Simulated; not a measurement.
{"formula": "LaPd2Ga3", "space_group": "P6/mmm", "property": "surface energy and work function", "of": {"face": "(0 0 0 1)", "termination": "half a plane of Ga, with LaPd2 at 2.15 Å beneath it as cut"}, "method": {"name": "r²SCAN on a slab", "program": "dft", "known_error": "In our r²SCAN tests, work functions were 0.2 eV too low on average and up to 0.7 (37 faces of 16 crystals), and five elements' mean surface energies within 21% of measurement; compounds' are untested."}, "notes": ["The surface stress is rough: in our test on one face of a metal, it went from 0.8 to 1.9 N/m with the mesh and the thickness.", "The cut leaves half of one plane on each side, and a face that ends in a whole plane can have very different values.", "The cut breaks 23.5 La–Ga (3.47 Å), 23.5 Pd–Ga (2.66 Å) and 7.8 Ga–Ga (2.72 Å) bonds per nm², for the two new faces together.", "The slab is bare and stoichiometric. A learned potential (PET-OMat) chose its cut and starting positions, from which r²SCAN relaxed it. A reconstruction may have been missed, and no other thickness was tried."], "values": {"surface_energy_J_per_m2": 1.48, "work_function_eV": 4.54, "tensile_surface_stress_averaged_over_directions_N_per_m": 1.0, "outer_atoms_move_out_from_slab_middle_A": {"Ga": {"least": -0.27, "greatest": -0.1}}}, "structure": {"cell": {"a": 5.434, "c": 4.301}, "sites": [["La", "1a", 0, 0, 0], ["Pd", "2c", "1/3", "2/3", 0], ["Ga", "3g", 0.5, 0, 0.5]], "relaxed_in": "r²SCAN", "starting_structure": "a measured one from the Crystallography Open Database", "slab": {"atoms": 48, "thickness_A": 17.2, "surface_cell": {"a": 5.43, "b": 9.41, "gamma": 90.0}}}, "ground_state": {"method": "r²SCAN", "program": "dft", "energy_above_hull_meV_per_atom": 20, "magnetic_order": "none"}, "notes_on_the_results": {"notes": ["Another cut of this face gives 1.51 J/m², as the mean of its two sides."]}, "run_times": {"this_property": ["The learned potential PET-OMat, first guess at the structure, which DFT may not use (6 atoms): 9 s on 4 vCPUs (AMD EPYC).", "The learned potential PET-OMat, screening and relaxations of candidate slabs, 3 runs (at most 112 atoms): from 31 s (1 face) to 2.2 min (12 faces) on 16 vCPUs (Intel Xeon), summing to 3.4 min.", "r²SCAN relaxation in a fixed cell, 6 runs (cell with vacuum): from 24 s (24 atoms, 49 k-points, 5 steps) to 4.7 min (60 atoms, 24 k-points, 5 steps) on 16 vCPUs (AMD EPYC), summing to 13 min.", "r²SCAN single point, 8 runs: from 19 s (24 atoms, 100 k-points, cell with vacuum) to 6.5 min (60 atoms, 48 k-points, cell with vacuum) on 16 vCPUs (AMD EPYC), summing to 16 min.", "r²SCAN single point, 3 runs (6 atoms): from 19 s (1,600 k-points) to 55 s (2,100 k-points) on 4 vCPUs (AMD EPYC), summing to 2.1 min.", "Together these used 8.8 vCPU-hours.", "These runs were for 6 cuts of its faces together."]}}